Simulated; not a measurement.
{"series": "on a free monolayer of h-BN: MCl₄ dissociates at its bond to Cl", "what_changes": "the central atom M", "about": "These values are gathered from the members' own records, and the series may have further members that aren't given here. A pair of members is compared in the methods that have both. The methods disagree on it if two put it in opposite orders, each by more than any stated margin, and it's otherwise too close to tell if one is within that margin. Signs are counted likewise. A percentage is null where the mean size is within the margin. Agreement between methods doesn't show that they're right.", "quantities": [{"quantity": "the adsorption energy, in eV", "methods_and_checks": ["Plane-wave PAW DFT on slabs in VASP 6.6.1, with no zero-point terms. A learned potential proposed the structures, r²SCAN+rVV10 converged them, and any other method is a single point on those. This sort of step missed our check against measurements. Against 2 measured activation energies of water's and methanol's sticking on Si(001), with zero-point terms added, r²SCAN+rVV10 was off by 0.45 eV on average (123% of their mean size), and too low in each. On the same structures the error was 0.27 eV (74%) in HSE06-D3(BJ), 0.33 eV (92%) in rev-vdW-DF2, 0.15 eV (40%) in RPBE. An apparent activation energy of sticking is only a rough measure of the saddle's energy from the gas. No precursor was checked. These checks, and any counts of repeated searches, are from calculations in our DFT code, another code. On our DFT code's structures for 81 cases, VASP's barriers and energies differed from that code's by a mean 0.016 eV in r²SCAN+rVV10 (1.4% of their mean size), by 0.009 eV or less in HSE06-D3(BJ) and RPBE (under 1%), and by 0.031 eV in rev-vdW-DF2 (3%). In the 38 quickest of 64 cases that were repeated whole, r²SCAN+rVV10's values differed by a median 0.013 eV (1%). But three of those searches ended with another path or site, and had values up to fourfold, or 1.5 eV, apart. RPBE has no dispersion term, so can put a state that dispersion binds, as it does a large adsorbed molecule, far too high. The methods' agreement is therefore also counted without it."], "members": [{"member": "Hf", "note": "Its own record lists a doubt.", "r²SCAN+rVV10": -0.41, "HSE06-D3(BJ)": -0.52, "rev-vdW-DF2": -0.4, "RPBE": 0.26}, {"member": "Ti", "r²SCAN+rVV10": -0.4, "HSE06-D3(BJ)": -0.49, "rev-vdW-DF2": -0.39, "RPBE": 0.25}], "agreement": {"margin": 0.03, "all methods but RPBE": {"on_each_member's_sign": {"agree": 2, "disagree": 0}, "on_each_pair's_order": {"agree": 0, "disagree": 0, "too_close_to_tell": 1}}, "all methods": {"on_each_member's_sign": {"agree": 0, "disagree": 2}, "on_each_pair's_order": {"agree": 0, "disagree": 0, "too_close_to_tell": 1}}, "HSE06-D3(BJ) against r²SCAN+rVV10": {"on_each_member's_sign": {"agree": 2, "disagree": 0}, "on_each_pair's_order": {"agree": 0, "disagree": 0, "too_close_to_tell": 1}, "mean_difference": -0.1, "mean_absolute_difference_as_percent_of_the_mean_size": 24.7, "mean_absolute_difference_in_changes_between_members_as_percent_of_their_mean_size": null}, "rev-vdW-DF2 against r²SCAN+rVV10": {"on_each_member's_sign": {"agree": 2, "disagree": 0}, "on_each_pair's_order": {"agree": 0, "disagree": 0, "too_close_to_tell": 1}, "mean_difference": 0.01, "mean_absolute_difference_as_percent_of_the_mean_size": 2.5, "mean_absolute_difference_in_changes_between_members_as_percent_of_their_mean_size": null}, "RPBE against r²SCAN+rVV10": {"on_each_member's_sign": {"agree": 0, "disagree": 2}, "on_each_pair's_order": {"agree": 0, "disagree": 0, "too_close_to_tell": 1}, "mean_difference": 0.66, "mean_absolute_difference_as_percent_of_the_mean_size": 163.0, "mean_absolute_difference_in_changes_between_members_as_percent_of_their_mean_size": null}}}]}